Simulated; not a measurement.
{"formula": "CdIn2S4", "space_group": "Fd-3m", "property": "surface energy and band edges", "of": {"face": "(1 1 0)", "terminations": ["CdInS2, with S at 1.78 Å beneath it as cut", "S, with In at 0.15 Å beneath it as cut"]}, "method": {"name": "r²SCAN on a slab", "program": "dft"}, "notes": ["The cut breaks 9.5 In–S (2.63 Å) and 2.4 Cd–S (2.54 Å) bonds per nm², for the two new faces together.", "The slab's two sides differ, so its energy and stress are their means, and any pair of numbers is in the order of the terminations.", "The slab is bare and stoichiometric. A learned potential (PET-OMat) chose its cut.", "The remaining notes are on the crystal's structure and ground state.", "The gap in r²SCAN is typically 20 to 30% too narrow, by our tests."], "caution": "Some of these results are doubtful; see the notes after them.", "structure": {"origin_choice": 2, "cell": {"a": 10.919}, "sites": [["Cd", "8a", 0.125, 0.125, 0.125], ["In", "16d", 0.5, 0.5, 0.5], ["S", "32e", 0.2595, 0.2595, 0.2595]], "relaxed_in": "r²SCAN", "starting_structure": "a measured one from the Crystallography Open Database", "slab": {"atoms": 70, "thickness_A": 19.3, "surface_cell": {"a": 7.72, "b": 10.92, "gamma": 90.0}}}, "values": {"mean_surface_energy_J_per_m2": null, "ionisation_energy_eV": null, "electron_affinity_eV": null}, "ground_state": {"method": "r²SCAN", "program": "dft", "energy_above_hull_meV_per_atom": 0, "magnetic_order": "none"}, "notes_on_the_results": {"notes": ["As cut, the slab has an electric field inside, from a polar cut or from charge that passes between its sides, and it wasn't relaxed. Another termination of this face needn't have one. Such a field tilts a slab's levels, and makes its energy depend on its thickness. So its figures are unreliable, and none is given as a value.", "The remaining notes are on the crystal's structure and ground state.", "Learned potentials relaxed some other structures of this formula and put them higher, and DFT didn't calculate them, so one may still be lower."], "on_the_method": {"known_error": "None applies, since it gives no value."}}, "run_times": {"this_property": ["The learned potential PET-OMat, first guess at the structure, which DFT may not use (14 atoms): 9 s on 4 vCPUs (AMD EPYC).", "The learned potential PET-OMat, screening and relaxations of candidate slabs, 4 runs (at most 128 atoms): from 1.9 min (1 face) to 6.2 min (8 faces) on 16 vCPUs (AMD EPYC), summing to 13 min.", "r²SCAN single point, 14 runs: from 22 s (84 atoms, 2 k-points, cell with vacuum) to 6.1 min (126 atoms, 20 k-points, cell with vacuum) on 16 vCPUs (AMD EPYC), summing to 20 min.", "r²SCAN single point, 7 runs: from 13 s (14 atoms, 42 k-points) to 97 s (14 atoms, 595 k-points) on 4 vCPUs (AMD EPYC), summing to 4.8 min.", "r²SCAN relaxation in a fixed cell, 6 runs (cell with vacuum): from 29 s (42 atoms, 6 k-points, 5 steps) to 1.9 min (84 atoms, 6 k-points, 7 steps) on 16 vCPUs (AMD EPYC), summing to 6.8 min.", "r²SCAN single point with band energies, 3 runs (cell with vacuum): from 95 s (70 atoms, 6 k-points, bands at 14 k-points) to 4.9 min (126 atoms, 4 k-points, bands at 12 k-points) on 16 vCPUs (AMD EPYC), summing to 9.2 min.", "r²SCAN single point with band energies (14 atoms, 3×3×3 k-mesh, bands at 1 k-point): 7 s on 4 vCPUs (AMD EPYC).", "HSE06 single point with band energies (14 atoms, 3×3×3 k-mesh, bands at 1 k-point): 12 s on 16 vCPUs (AMD EPYC).", "HSE06 single point, 3 runs (cell with vacuum): from 85 s (56 atoms, 2 k-points) to 3.1 min (84 atoms, 2 k-points) on 16 vCPUs (AMD EPYC), summing to 6.0 min.", "Together these used 15 vCPU-hours.", "These runs were for 5 cuts of its faces together."]}}